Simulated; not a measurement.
{"formula": "SrPtSn", "space_group": "C2/m", "property": "plasma frequency and Fermi velocity", "method": {"name": "r²SCAN", "program": "The DFT code and BoltzTraP2 26.3.1", "known_error": "In our tests on 28 metals, its plasma frequencies missed the measured ones by 13% in the median and were mostly too high, most of all in the magnets Fe and FeSn, at 1.7 and 2.6 times the measured."}, "notes": ["BoltzTraP2 interpolated the bands from 1022 irreducible k-points. The sums over the Fermi surface are at 300 K, without spin–orbit coupling. The plasma frequency is Drude's, unscreened. All electrons are taken to have one mean free path λ, which isn't calculated. Correlations that make electrons heavier are left out."], "structure": {"cell": {"a": 12.046, "b": 4.661, "c": 5.815, "beta": 100.73}, "sites": [["Sr", "4i", 0.1216, 0, 0.3215], ["Pt", "4i", 0.2024, 0, 0.8613], ["Sn", "4i", 0.4032, 0, 0.1775]], "relaxed_in": "r²SCAN", "starting_structure": "a calculated one from the Alexandria database"}, "values": {"plasma_frequency_eV": 3.63, "rms_fermi_velocity_1e5_m_per_s": 5.76, "resistivity_times_mean_free_path_1e-16_ohm_m2": 23.1, "lowest_plasma_frequency_eV": 2.38, "highest_plasma_frequency_eV": 4.62, "resistivity_times_mean_free_path_along_best_axis_1e-16_ohm_m2": 14.4, "resistivity_times_mean_free_path_along_worst_axis_1e-16_ohm_m2": 46.2}, "ground_state": {"method": "r²SCAN", "program": "dft", "energy_above_hull_meV_per_atom": 40, "magnetic_order": "none"}, "notes_on_the_results": {"notes": ["The plasma frequency is 4.62 eV along b, 3.54 at 2° from a and 2.38 at 2° from the normal to the ab plane, with a root mean square of 3.63. On their own k-mesh, these sums have 0.41 states per eV and atom at the Fermi level.", "The resistivity times λ is 14.4 × 10⁻¹⁶ Ω m² along b, 26.1 at 3° from a and 46.2 at 3° from the normal to the ab plane, with a harmonic mean of 23.1.", "The remaining notes are on the crystal's structure and ground state.", "The crystal lies 40 meV per atom above another structure of this formula, a measured one (COD 1535520) in space group Pnma."]}, "run_times": {"this_property": ["r²SCAN single point with band energies, 5 runs (6 atoms, 320 k-points): from 10 s (bands at 138 k-points) to 20 s (bands at 1,022 k-points) on 16 vCPUs (Intel Xeon), summing to 69 s.", "BoltzTraP2, band interpolation and Boltzmann transport, 3 runs (6 atoms, 4 bands): from 4 s (138 irreducible k-points) to 6 s (1,022 irreducible k-points) on 4 vCPUs (AMD EPYC), summing to 14 s.", "Together these used 19 vCPU-minutes."]}}